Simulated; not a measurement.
{"formula": "Ni5RuRh4", "space_group": "C2/m", "property": "orbital make-up of the electronic states", "method": {"name": "r²SCAN, with Löwdin's projections of the states", "program": "our DFT code", "known_error": "In our tests on 61 crystals, our DFT code and VASP agreed within 0.05 eV on a centre and 1 point on a share nine times in ten, but another choice of orbitals often changes a share by 10 to 60% of itself, and typically moves a centre by 0.1 eV, or by 0.3 for an early metal's d and 0.7 for a metal's p."}, "notes": ["Our DFT code projects the states on free atoms' orbitals, made orthogonal by Löwdin's method, and our own script averages over energy, so counts and shares are approximate.", "A shell's centre is the mean energy of the middle 80% of its filled states, over all its element's atoms, and its marks are the means around their 10% and 90% points. Its count includes its share of the bonds, so a formally empty shell has one too.", "Energies are from the Fermi level, and states are counted down to −12 eV. A shell may have gaps between its marks, so its centre is a mean and needn't be a level. Weight in a distant band can pull a mark far out, and the centre too.", "Densities of states are of both spins, and are converged to about 5%, except beside narrow peaks and in dips. Those at the Fermi level are averaged over about 0.1 eV, so beside a steep edge they take in its tail.", "The rest of the states lies in shells that aren't named, such as most elements' outer s, or in no orbital, as between the atoms. Most metals' empty p shells aren't projected on, so their neighbours' counts and shares take in part of that weight.", "The remaining notes are on the crystal's structure and ground state.", "r²SCAN can give a metal moments that are too large, or that the real one lacks, and can choose the wrong order."], "caution": "The crystal's structure or ground state is in some doubt; see the notes after the results.", "structure": {"cell": {"a": 13.315, "b": 3.671, "c": 5.165, "beta": 101.89}, "sites": [["Ni", "2a", 0, 0, 0], ["Ni", "4i", 0.202, 0, 0.1005], ["Ni", "4i", 0.4009, 0, 0.7061], ["Ru", "2c", 0, 0, 0.5], ["Rh", "4i", 0.1998, 0, 0.599], ["Rh", "4i", 0.4014, 0, 0.1915]], "relaxed_in": "r²SCAN", "starting_structure": "a calculated one from the Alexandria database"}, "values": {"filled_shells": {"Ni 3d": {"electrons_per_atom": 8.7, "centre_eV": -2.21, "lower_mark_eV": -4.3, "upper_mark_eV": -0.7}, "Ru 4d": {"electrons_per_atom": 7.2, "centre_eV": -3.13, "lower_mark_eV": -5.5, "upper_mark_eV": -0.6}, "Rh 4d": {"electrons_per_atom": 8.3, "centre_eV": -3.12, "lower_mark_eV": -5.4, "upper_mark_eV": -0.7}}, "states_at_the_fermi_level_per_eV_per_atom": 1.0, "mean_states_per_eV_per_atom_in_ranges_from_the_fermi_level": {"−1.5 to 0 eV": 1.61, "−0.3 to 0 eV": 1.06, "0 to 0.3 eV": 1.1, "0 to 1.5 eV": 0.87}, "shares_at_the_fermi_level_percent": {"Ni 3d": 45, "Rh 4d": 37, "Ru 4d": 11, "the rest": 7}, "states_at_the_fermi_level_per_eV_per_atom_of_its_element": {"Ni 3d": 0.91, "Ru 4d": 1.06, "Rh 4d": 0.92}}, "ground_state": {"method": "r²SCAN", "program": "our DFT code", "energy_above_hull_meV_per_atom": 57, "magnetic_order": "ferromagnetic"}, "notes_on_the_results": {"notes": ["Within 1.5 eV of the Fermi level the density of states, per eV and atom and averaged over about 0.1 eV, is highest (2.09) at the lower end of that range. Within 1.5 eV of the Fermi level it is lowest (0.34) at the upper end of that range.", "The remaining notes are on the crystal's structure and ground state.", "The ground state leaves out spin–orbit coupling, which is strong on Ru, and can change or remove the moments, and with them the order and any gap."]}, "run_times": {"this_property": ["Our DFT code, r²SCAN single point with density of states (10 atoms, 700 k-points, 4,693-point k-mesh for the density of states, spin-polarised): 5.4 min on 16 vCPUs (Intel Xeon)."]}}